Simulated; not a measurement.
{"kind": "the pinning of a ferroelectric domain wall by a point defect", "material": "HfO₂", "phase": "the polar orthorhombic phase (Pca2₁), with its long axis a, its polar and spacer layers of oxygen stacked along b, and its polar axis c. Its non-polar parent is taken as the cubic fluorite", "condition": "on its own relaxed lattice", "wall": "head-to-tail 90° wall on (011), a twin that exchanges b and c, by the operation (a,c,b)", "domains": "B is A under the operation (a,c,b) about a cation's site of the cubic fluorite. The tetragonal pattern is the oxygen columns' alternating shift along a.", "route": "As the wall moves, each oxygen stays within its own tetrahedron of cations.", "defect": "a vacancy of O, neutral", "site": "at (0.25, 0.75, 0.75) of the non-polar parent's cell. The oxygen's site has 3 cation neighbours in A and 3 in B", "method": "Plane-wave PAW DFT at 0 K, with no applied field and no zero-point energy, in our DFT code, whose builds are named with the runs below. The main method is r²SCAN+rVV10, on whose forces the structures were relaxed. The periodic cell has 264 sites and two walls, and is 39 Å long. Its vectors are held at the clean cell's, midway through a step. The defect repeats every 8.8 Å along the wall, one to 74 Å², and every energy is for that area. One wall was put at 4 places, 3.6 Å apart. At each, the defect began on its own site, wherever the switching had carried that, and its diffusion wasn't searched. Deep in a domain the defect lies 11.3 Å or more from either wall. Each time DFT relaxed it, the learned potential PET-MAD then relaxed 11 shaken copies, and DFT tried the lowest other forms that it found, and those from the wall's other places, if any. PET-MAD also relaxed up to 23 starts each time with one nearby oxygen moved by about 1 Å. DFT tried up to three low forms from those, and any like forms from the other places, short of a hop, which lowered none of the structures. Switching carries the defect along, and a wall that leaves it behind wasn't calculated. A wall's stated distance leaves out any slide or lean of under a fifth of a step. At its lowest place, the host's moves and any empty site count from a clean cell whose wall lies only about there, which can shift them by 0.1 Å or more. A climbing elastic band joins each place to the next. It began on the clean wall's path, and on another too where PET-MAD found a lower one from other orders of the moving rows. The values in r²SCAN, PBEsol, LDA and HSE06 are single points on the main method's structures, stretched to each one's own lattice, which tend to agree better than separate relaxations would. Our DFT code's energies are on a shifted 2×2×1 k-mesh, at a cutoff of 540 eV (510 in HSE06). Its search for lower electronic states was on for each of those points. They began as closed shells, and all of the main method's were also tested with spin.", "numerical_checks": "For 55 cases in AlN, GaN and ZnO, a cell of 1.5 or 2 times the area, with longer columns, changed 54 bindings by 0.012 eV on average (7% of their mean size, and 0.15 eV at most, though some under 0.04 eV rose by half or more), and one by 0.22 eV, or 46% (GaN's N vacancy with a charge of +3, which took another form in the wider cell). But the barrier through the defect, less the clean wall's, fell in 46 of the 47 that have one, on average by about 100% of its mean size, and in nine enough to change its sign. For three defects in PbTiO₃, at 2.25 times the area, those two changes were 27% and 87%. For six at HfO₂'s Pbca wall, at twice the area, they were 7% and 104%, and for a charged vacancy the second changed sign. At another of HfO₂'s (010) walls three bindings fell by 8 to 38%, most for a charged vacancy that had held the wall partway through a step. So barriers, and such bindings, hold only for the cell that is named. Other walls of fluorites, and the niobates, hadn't been compared so. In 16 cases VASP's bindings on the same structures differed by 4% on average. Three times as many shaken copies changed none of 15 defects in AlN, HfO₂ and PbTiO₃ by over 1 meV, but shakes can miss a lower form altogether. Only fluorites can have had such starts, and the method says if they did. ", "series": ["The head-to-tail 90° wall on (011), a twin that exchanges b and c, by the operation (a,c,b), moving so that each oxygen stays within its own tetrahedron of cations, in HfO₂, on its own relaxed lattice, with a defect at (0.25, 0.75, 0.75) of the non-polar parent's cell, in a supercell of 264 sites, changing the defect", "The head-to-tail 90° wall on (011), a twin that exchanges b and c, by the operation (a,c,b), moving so that each oxygen stays within its own tetrahedron of cations, with a vacancy of O, neutral, at (0.25, 0.75, 0.75) of the non-polar parent's cell, in a supercell of 264 sites, changing the crystal"], "lab_check": "No measured wall energy, barrier or binding energy was found for HfO₂ or ZrO₂, so these values are unchecked. Of the first twelve 180° walls calculated in Hf₀.₅Zr₀.₅O₂, the main method's lowest is the one that is locally Pbca, which is the one that has been imaged (PMC8814215). That is a weak test, since earlier calculations agree. A preprint's line scans find more La at two of HfO₂'s walls than in the domains (arXiv:2603.15041), and our mark, set beforehand, was that La paired with a vacancy binds by over 0.05 eV at more than half of the walls. It does so at four of the six that were calculated, one of them by only 0.07 eV, and the other two give no binding, since the vacancy hops. That too is weak, as it tests only a sign, and our rule for telling a hop was settled after those runs.", "doubts": ["Some of these results are doubtful; see the notes after them."], "frame": "The wall lies in the xy plane, with the domain A above it and B below, and a step moves it upwards, so that B grows. From the non-polar parent, A's cations are shifted against its anions towards +x, and B's towards −x, and at a 90° wall both towards +z as well. A row is a line of atoms along x.", "meanings": "The binding energy is how far the lowest of the wall's places lies below the defect deep in the domain that it prefers. It's about zero or negative for a defect that repels the wall. It's counted from the named site, and another may be far lower even in a domain. The highest climb is the largest rise from any place to a later one as the wall passes, where steps beyond those calculated are taken to have the clean barrier.", "binding_energy_eV": {"r²SCAN+rVV10": 0.271, "r²SCAN": 0.26, "PBEsol": 0.25, "LDA": 0.262, "HSE06": 0.253}, "energy_deep_in_B_less_that_deep_in_A_eV": {"r²SCAN+rVV10": 0.001, "r²SCAN": 0.001, "PBEsol": 0.002, "LDA": 0.002, "HSE06": 0.0}, "clean_wall's_barrier_eV": {"r²SCAN+rVV10": 0.069, "r²SCAN": 0.064, "PBEsol": 0.079, "LDA": 0.088, "HSE06": 0.06}, "highest_climb_to_pass_the_defect_upwards_and_downwards_eV": {"r²SCAN+rVV10": [0.341, 0.34], "r²SCAN": [0.325, 0.324], "PBEsol": [0.33, 0.328], "LDA": [0.352, 0.35], "HSE06": [0.313, 0.313]}, "agreement": "The methods agree on the sign of the defect's binding energy to the wall, and span 8% of the largest value. The methods agree on the sign of the highest climb to pass the defect, in the harder direction, less the clean wall's barrier, and span 7% of the largest value.", "as_the_wall_passes": {"states": ["defect deep in A", "wall 0.4 Å below the defect", "top of band 1", "wall 6.5 Å above the defect", "defect deep in B"], "energies_eV": {"r²SCAN+rVV10": [0.0, -0.271, 0.037, -0.007, 0.001], "r²SCAN": [0.0, -0.26, 0.03, -0.009, 0.001], "PBEsol": [0.0, -0.25, 0.051, -0.006, 0.002], "LDA": [0.0, -0.262, 0.064, -0.005, 0.002], "HSE06": [0.0, -0.253, 0.026, -0.009, 0.0]}}, "in_r²SCAN+rVV10": {"clean_wall_energy_mJ_per_m2": 348, "single_domain": {"lattice_Å": {"a": 5.231, "b": 5.018, "c": 5.043}, "change_of_polarisation_as_the_wall_passes_by_Berry_phases_µC_per_cm2": 76.6}, "deep_in_A": {"a vacancy of O": {"distances_of_the_nearest_counter_ions_from_the_empty_site_Å": [1.99, 2.13, 2.13, 3.23]}, "furthest_move_of_a_host_atom": "O, by 0.07 Å"}, "deep_in_B": {"a vacancy of O": {"distances_of_the_nearest_counter_ions_from_the_empty_site_Å": [1.99, 2.12, 2.13, 3.23]}, "furthest_move_of_a_host_atom": "O, by 0.07 Å"}, "at_the_lowest_of_the_wall's_places": {"a vacancy of O": {"distances_of_the_nearest_counter_ions_from_the_empty_site_Å": [1.98, 2.03, 2.34, 2.7]}, "furthest_move_of_a_host_atom": "O, by 0.10 Å"}}, "from_the_last_filled_level_to_the_first_empty_one_on_the_k-mesh_deep_in_A_deep_in_B_and_at_the_lowest_place_eV": {"r²SCAN+rVV10": [1.87, 1.86, 1.79], "HSE06": [2.49, 2.46, 2.41], "with_the_walls_and_no_defect": {"r²SCAN+rVV10": 4.98, "HSE06": 6.11}}, "structure_in_r²SCAN+rVV10": {"about": "The atoms within 3.9 Å of the defect at the lowest of the wall's places, in Å from it.", "atoms": ["Hf -0.123 -0.967 -1.726", "Hf 0.191 -0.673 1.907", "Hf -1.651 1.648 0.152", "O -1.699 0.608 -1.630", "O 1.451 1.006 1.784", "O 0.095 2.478 -0.512", "O -1.635 0.595 1.936", "Hf 1.962 1.857 0.041", "O 0.092 -2.665 -0.469", "O 1.860 -1.619 1.322", "O -1.435 -2.015 1.702", "O 2.297 0.991 -1.856", "O 1.882 -1.649 -2.102", "O -1.874 -1.958 -2.011", "O 0.109 0.346 -3.368", "O -3.513 0.286 0.195", "O 3.621 0.284 0.199", "O 0.104 0.347 3.798", "Hf 1.956 -3.368 0.063"]}, "notes_on_the_results": {"doubts": ["At 2 of its places the flat wall was no minimum, and all or part of it moved with no barrier."]}, "run_times": ["r²SCAN+rVV10 relaxation of the unit cell in our DFT code, with starts or steps proposed by the learned potential PET-MAD, and its Berry phases (12 atoms): 73 s on 8 vCPUs (AMD EPYC).", "r²SCAN+rVV10 relaxations and elastic bands of a clean wall in our DFT code, with starts or steps proposed by the learned potential PET-MAD (132 atoms): 3,622 s on 8 vCPUs (AMD EPYC).", "r²SCAN+rVV10 single points in our DFT code, with a search for lower electronic states (132 atoms): 1,053 s on 8 vCPUs (AMD EPYC).", "r²SCAN+rVV10 relaxations and elastic bands of the clean wall in the defect's cell, in our DFT code, with starts or steps proposed by the learned potential PET-MAD (264 atoms): 4,125 s on 32 vCPUs (AMD EPYC).", "r²SCAN+rVV10 relaxations of the defect with the wall at one place, in our DFT code, with starts or steps proposed by the learned potential PET-MAD, 6 runs (263 atoms): 434 to 7,350 s each on 16 vCPUs (AMD EPYC, Intel Xeon).", "r²SCAN+rVV10 relaxations in our DFT code, where the defect's forms at the wall's places differed, from each other's (263 atoms): 11,332 s on 16 vCPUs (Intel Xeon).", "a search by the learned potential PET-MAD for forms of the defect with one anion moved far, and r²SCAN+rVV10 relaxations in our DFT code of any low ones, 6 runs (263 atoms): 335 to 1,602 s each on 16 vCPUs (AMD EPYC, Intel Xeon).", "r²SCAN+rVV10 elastic bands of one step of the wall, in our DFT code, with starts or steps proposed by the learned potential PET-MAD (263 atoms): 10,926 s on 16 vCPUs (AMD EPYC).", "r²SCAN+rVV10 single points in our DFT code, with a search for lower electronic states, 2 runs (263 to 264 atoms): 2,126 to 13,217 s each on 16 vCPUs (AMD EPYC, Intel Xeon).", "r²SCAN relaxation of the unit cell in our DFT code, with starts or steps proposed by the learned potential PET-MAD, and its Berry phases (12 atoms): 61 s on 8 vCPUs (AMD EPYC).", "r²SCAN single points in our DFT code, with a search for lower electronic states, 2 runs (263 to 264 atoms): 1,973 to 3,540 s each on 16 vCPUs (AMD EPYC).", "PBEsol relaxation of the unit cell in our DFT code, with starts or steps proposed by the learned potential PET-MAD, and its Berry phases (12 atoms): 63 s on 8 vCPUs (AMD EPYC).", "PBEsol single points in our DFT code, with a search for lower electronic states, 2 runs (263 to 264 atoms): 509 to 1,021 s each on 16 vCPUs (AMD EPYC).", "LDA relaxation of the unit cell in our DFT code, with starts or steps proposed by the learned potential PET-MAD, and its Berry phases (12 atoms): 55 s on 8 vCPUs (AMD EPYC).", "LDA single points in our DFT code, with a search for lower electronic states, 2 runs (263 to 264 atoms): 508 to 793 s each on 16 vCPUs (AMD EPYC).", "HSE06 relaxation of the unit cell in our DFT code, with starts or steps proposed by the learned potential PET-MAD (12 atoms): 63 s on 8 vCPUs (AMD EPYC).", "HSE06 single points in our DFT code, with a search for lower electronic states (264 atoms): 263 s on one H100.", "HSE06 single points in our DFT code, with a search for lower electronic states (263 atoms): 6,470 s on 60 vCPUs (AMD EPYC)."]}